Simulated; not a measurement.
{"formula": "Na2CaZrO4", "space_group": "P2/m", "property": "spin–orbit splittings at the band edges", "method": {"name": "r²SCAN with spin–orbit coupling", "program": "dft", "known_error": "In our tests on 11 semiconductors with no atom heavier than tellurium, r²SCAN's split-off energies were typically 5% under the measured ones (in Carrier and Wei, arXiv:cond-mat/0403409), while its gaps are usually too narrow, and its spin splittings have had only one test against measurement (Sakano et al., arXiv:1205.3005)."}, "notes": ["The bands, and so the gap, were made self-consistent with spin–orbit coupling, with no atom moved.", "The crystal has an inversion, which with time reversal keeps every level twofold, so no band's spins are split.", "The remaining notes are on the crystal's structure and ground state.", "The gap in r²SCAN is typically 20 to 30% too narrow, by our tests."], "structure": {"cell": {"a": 5.784, "b": 3.283, "c": 5.773, "beta": 109.55}, "sites": [["Na", "1a", 0, 0, 0], ["Na", "1e", 0.5, 0.5, 0], ["Ca", "1f", 0, 0.5, 0.5], ["Zr", "1g", 0.5, 0, 0.5], ["O", "2m", 0.2693, 0, 0.7095], ["O", "2n", 0.2843, 0.5, 0.2898]], "relaxed_in": "r²SCAN", "starting_structure": "a calculated one from the Alexandria database"}, "values": {"r²SCAN_gap_without_the_coupling_eV": 4.03, "r²SCAN_gap_with_the_coupling_eV": 4.03, "valence_top_at": "Γ", "conduction_bottom_at": "Γ", "valence_spin_splitting_meV": 0, "valence_spin_splitting_coefficient_α_eV_Å": 0, "conduction_spin_splitting_meV": 0, "conduction_spin_splitting_coefficient_α_eV_Å": 0}, "ground_state": {"method": "r²SCAN", "program": "dft", "energy_above_hull_meV_per_atom": 33, "magnetic_order": "none"}, "notes_on_the_results": {"notes": ["Without the coupling, neither edge is a threefold level that lies clear of the other bands, so no split-off energy is given."]}, "run_times": {"this_property": ["r²SCAN+SOC single point with band energies (8 atoms, 96 k-points, with a search for the band edges over many further k-points): 11 s on 16 vCPUs (Intel Xeon)."]}}